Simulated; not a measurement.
{"series": "Core levels after adsorption of TaCl5 on bare silicides and aluminides", "what_changes": "the compound", "about": "These values are gathered from the members' own records, and the series may have further members that aren't given here. A pair of members is compared in the methods that have both. The methods disagree on it if two put it in opposite orders, each by more than any stated margin, and it's otherwise too close to tell if one is within that margin. Signs are counted likewise. A percentage is null where the mean size is within the margin. Agreement between methods doesn't show that they're right.", "quantities": [{"quantity": "Ta 4f7/2 binding energy from the Fermi level, in eV", "methods_and_checks": ["Plane-wave PAW DFT in VASP 6.6.1, as the difference of total energies with and without a core hole, corrected on a surface for the hole's periodic images. Each functional takes the same structure, which r²SCAN+rVV10 in our DFT code relaxed, mostly from a learned potential's proposal. Each element's binding energies are tied to one measured line, so the functionals' agreement on their size shows little, and it's their changes between members that test them. The runs have a frozen core, and on our test molecules r²SCAN's 2p shifts of Al, Si, P and S were on average 6 to 7% larger than all-electron PySCF's, by up to 0.6 eV, and some metals' were off by as large a share or more. A small shift whose initial- and final-state parts nearly cancel can be off by a larger one. A member with unlike atoms of an element gives the sort that its note names. Unless the quantity names an element, that atom can be of another element from one member to the next, as the one that binds comes first. Outside metals each face has its own zero, its vacuum level, so a change of binding energy between faces includes that of their potentials, and spectra wouldn't show it as it stands. Members can differ in their site and coverage, and their own records have the known errors."], "members": [{"member": "bare C54-TiSi₂(001)", "note": "4f7/2 of Ta in TaCl5, bonded to 5 Cl, and to 2 Si and 2 Ti of the surface; its sort is unchecked against measurements", "r²SCAN": 23.67, "RPBE": 23.49, "PBEsol": 23.43}, {"member": "bare CoSi₂(111), ending in a Si–Co–Si trilayer", "note": "4f7/2 of Ta in TaCl5, bonded to 5 Cl, and to Co and 3 Si of the surface; its sort is unchecked against measurements", "r²SCAN": 24.78, "RPBE": 24.49, "PBEsol": 24.41}, {"member": "bare NiSi(010), in the setting Pnma, whose b is the shortest axis", "note": "4f7/2 of Ta in TaCl5, bonded to 5 Cl, and to 2 Ni and Si of the surface; its sort is unchecked against measurements", "r²SCAN": 25.0, "RPBE": 24.7, "PBEsol": 24.63}, {"member": "bare NiAl(110)", "note": "4f7/2 of Ta in TaCl5, bonded to 5 Cl, and to Ni of the surface; its sort is unchecked against measurements", "r²SCAN": 24.63, "RPBE": 24.35, "PBEsol": 24.28}, {"member": "bare RuAl(110)", "note": "4f7/2 of Ta in TaCl5, bonded to 5 Cl, and to Al of the surface; its sort is unchecked against measurements", "r²SCAN": 24.49, "RPBE": 24.24, "PBEsol": 24.17}], "agreement": {"margin": 0.1, "all methods": {"on_each_member's_sign": {"agree": 5, "disagree": 0}, "on_each_pair's_order": {"agree": 10, "disagree": 0}}, "RPBE against r²SCAN": {"on_each_member's_sign": {"agree": 5, "disagree": 0}, "on_each_pair's_order": {"agree": 10, "disagree": 0}, "mean_difference": -0.26, "mean_absolute_difference_as_percent_of_the_mean_size": 1.1, "mean_absolute_difference_in_changes_between_members_as_percent_of_their_mean_size": 9.5}, "PBEsol against r²SCAN": {"on_each_member's_sign": {"agree": 5, "disagree": 0}, "on_each_pair's_order": {"agree": 10, "disagree": 0}, "mean_difference": -0.33, "mean_absolute_difference_as_percent_of_the_mean_size": 1.3, "mean_absolute_difference_in_changes_between_members_as_percent_of_their_mean_size": 10.5}}}, {"quantity": "shift from free TaCl5's Ta bonded to 5 Cl, in eV", "methods_and_checks": ["Plane-wave PAW DFT in VASP 6.6.1, as the difference of total energies with and without a core hole, corrected on a surface for the hole's periodic images. Each functional takes the same structure, which r²SCAN+rVV10 in our DFT code relaxed, mostly from a learned potential's proposal. Each element's binding energies are tied to one measured line, so the functionals' agreement on their size shows little, and it's their changes between members that test them. The runs have a frozen core, and on our test molecules r²SCAN's 2p shifts of Al, Si, P and S were on average 6 to 7% larger than all-electron PySCF's, by up to 0.6 eV, and some metals' were off by as large a share or more. A small shift whose initial- and final-state parts nearly cancel can be off by a larger one. A member with unlike atoms of an element gives the sort that its note names. Unless the quantity names an element, that atom can be of another element from one member to the next, as the one that binds comes first. Outside metals each face has its own zero, its vacuum level, so a change of binding energy between faces includes that of their potentials, and spectra wouldn't show it as it stands. Members can differ in their site and coverage, and their own records have the known errors."], "members": [{"member": "bare C54-TiSi₂(001)", "note": "4f7/2 of Ta in TaCl5, bonded to 5 Cl, and to 2 Si and 2 Ti of the surface; counted from free TaCl5's Ta bonded to 5 Cl; its sort is unchecked against measurements", "r²SCAN": -6.42, "RPBE": -6.15, "PBEsol": -5.98}, {"member": "bare CoSi₂(111), ending in a Si–Co–Si trilayer", "note": "4f7/2 of Ta in TaCl5, bonded to 5 Cl, and to Co and 3 Si of the surface; counted from free TaCl5's Ta bonded to 5 Cl; its sort is unchecked against measurements", "r²SCAN": -3.77, "RPBE": -3.75, "PBEsol": -3.64}, {"member": "bare NiSi(010), in the setting Pnma, whose b is the shortest axis", "note": "4f7/2 of Ta in TaCl5, bonded to 5 Cl, and to 2 Ni and Si of the surface; counted from free TaCl5's Ta bonded to 5 Cl; its sort is unchecked against measurements", "r²SCAN": -4.13, "RPBE": -4.07, "PBEsol": -3.89}, {"member": "bare NiAl(110)", "note": "4f7/2 of Ta in TaCl5, bonded to 5 Cl, and to Ni of the surface; counted from free TaCl5's Ta bonded to 5 Cl; its sort is unchecked against measurements", "r²SCAN": -4.39, "RPBE": -4.33, "PBEsol": -4.16}, {"member": "bare RuAl(110)", "note": "4f7/2 of Ta in TaCl5, bonded to 5 Cl, and to Al of the surface; counted from free TaCl5's Ta bonded to 5 Cl; its sort is unchecked against measurements", "r²SCAN": -4.61, "RPBE": -4.48, "PBEsol": -4.28}], "agreement": {"margin": 0.1, "all methods": {"on_each_member's_sign": {"agree": 5, "disagree": 0}, "on_each_pair's_order": {"agree": 10, "disagree": 0}}, "RPBE against r²SCAN": {"on_each_member's_sign": {"agree": 5, "disagree": 0}, "on_each_pair's_order": {"agree": 10, "disagree": 0}, "mean_difference": 0.108, "mean_absolute_difference_as_percent_of_the_mean_size": 2.3, "mean_absolute_difference_in_changes_between_members_as_percent_of_their_mean_size": 9.9}, "PBEsol against r²SCAN": {"on_each_member's_sign": {"agree": 5, "disagree": 0}, "on_each_pair's_order": {"agree": 10, "disagree": 0}, "mean_difference": 0.274, "mean_absolute_difference_as_percent_of_the_mean_size": 5.9, "mean_absolute_difference_in_changes_between_members_as_percent_of_their_mean_size": 12.5}}}, {"quantity": "Cl 2p3/2 binding energy from the Fermi level, in eV", "methods_and_checks": ["Plane-wave PAW DFT in VASP 6.6.1, as the difference of total energies with and without a core hole, corrected on a surface for the hole's periodic images. Each functional takes the same structure, which r²SCAN+rVV10 in our DFT code relaxed, mostly from a learned potential's proposal. Each element's binding energies are tied to one measured line, so the functionals' agreement on their size shows little, and it's their changes between members that test them. The runs have a frozen core, and on our test molecules r²SCAN's 2p shifts of Al, Si, P and S were on average 6 to 7% larger than all-electron PySCF's, by up to 0.6 eV, and some metals' were off by as large a share or more. A small shift whose initial- and final-state parts nearly cancel can be off by a larger one. A member with unlike atoms of an element gives the sort that its note names. Unless the quantity names an element, that atom can be of another element from one member to the next, as the one that binds comes first. Outside metals each face has its own zero, its vacuum level, so a change of binding energy between faces includes that of their potentials, and spectra wouldn't show it as it stands. Members can differ in their site and coverage, and their own records have the known errors."], "members": [{"member": "bare C54-TiSi₂(001)", "note": "2p3/2 of Cl in TaCl5, bonded to Ta, and to Ti of the surface; its sort is unchecked against measurements", "r²SCAN": 198.62, "RPBE": 198.63, "PBEsol": 198.7}, {"member": "bare CoSi₂(111), ending in a Si–Co–Si trilayer", "note": "2p3/2 of Cl in TaCl5, bonded to Ta, and to Si of the surface; its sort is unchecked against measurements", "r²SCAN": 198.94, "RPBE": 198.95, "PBEsol": 198.99}, {"member": "bare NiSi(010), in the setting Pnma, whose b is the shortest axis", "note": "2p3/2 of Cl in TaCl5, bonded to Ta, and to Si of the surface; its sort is unchecked against measurements", "r²SCAN": 199.41, "RPBE": 199.39, "PBEsol": 199.43}, {"member": "bare NiAl(110)", "note": "2p3/2 of Cl in TaCl5, bonded to Ta, and to Al of the surface; its sort is unchecked against measurements", "r²SCAN": 198.93, "RPBE": 198.93, "PBEsol": 198.96}, {"member": "bare RuAl(110)", "note": "2p3/2 of Cl in TaCl5, bonded to Ta, and to Ru of the surface; its sort is unchecked against measurements", "r²SCAN": 198.75, "RPBE": 198.81, "PBEsol": 198.86}], "agreement": {"margin": 0.1, "all methods": {"on_each_member's_sign": {"agree": 5, "disagree": 0}, "on_each_pair's_order": {"agree": 8, "disagree": 0, "too_close_to_tell": 2}}, "RPBE against r²SCAN": {"on_each_member's_sign": {"agree": 5, "disagree": 0}, "on_each_pair's_order": {"agree": 9, "disagree": 0, "too_close_to_tell": 1}, "mean_difference": 0.012, "mean_absolute_difference_as_percent_of_the_mean_size": 0.0, "mean_absolute_difference_in_changes_between_members_as_percent_of_their_mean_size": 9.6}, "PBEsol against r²SCAN": {"on_each_member's_sign": {"agree": 5, "disagree": 0}, "on_each_pair's_order": {"agree": 8, "disagree": 0, "too_close_to_tell": 2}, "mean_difference": 0.058, "mean_absolute_difference_as_percent_of_the_mean_size": 0.0, "mean_absolute_difference_in_changes_between_members_as_percent_of_their_mean_size": 13.0}}}, {"quantity": "shift from free TaCl5's Cl bonded to Ta, in eV", "methods_and_checks": ["Plane-wave PAW DFT in VASP 6.6.1, as the difference of total energies with and without a core hole, corrected on a surface for the hole's periodic images. Each functional takes the same structure, which r²SCAN+rVV10 in our DFT code relaxed, mostly from a learned potential's proposal. Each element's binding energies are tied to one measured line, so the functionals' agreement on their size shows little, and it's their changes between members that test them. The runs have a frozen core, and on our test molecules r²SCAN's 2p shifts of Al, Si, P and S were on average 6 to 7% larger than all-electron PySCF's, by up to 0.6 eV, and some metals' were off by as large a share or more. A small shift whose initial- and final-state parts nearly cancel can be off by a larger one. A member with unlike atoms of an element gives the sort that its note names. Unless the quantity names an element, that atom can be of another element from one member to the next, as the one that binds comes first. Outside metals each face has its own zero, its vacuum level, so a change of binding energy between faces includes that of their potentials, and spectra wouldn't show it as it stands. Members can differ in their site and coverage, and their own records have the known errors."], "members": [{"member": "bare C54-TiSi₂(001)", "note": "2p3/2 of Cl in TaCl5, bonded to Ta, and to Ti of the surface; counted from free TaCl5's Cl bonded to Ta (the mean of 5 such atoms, at 205.97 eV in r²SCAN, which lie from 205.54 to 206.26); its sort is unchecked against measurements", "r²SCAN": -3.59, "RPBE": -3.56, "PBEsol": -3.42}, {"member": "bare CoSi₂(111), ending in a Si–Co–Si trilayer", "note": "2p3/2 of Cl in TaCl5, bonded to Ta, and to Si of the surface; counted from free TaCl5's Cl bonded to Ta (the mean of 5 such atoms, at 205.97 eV in r²SCAN, which lie from 205.54 to 206.26); its sort is unchecked against measurements", "r²SCAN": -1.74, "RPBE": -1.85, "PBEsol": -1.77}, {"member": "bare NiSi(010), in the setting Pnma, whose b is the shortest axis", "note": "2p3/2 of Cl in TaCl5, bonded to Ta, and to Si of the surface; counted from free TaCl5's Cl bonded to Ta (the mean of 5 such atoms, at 205.97 eV in r²SCAN, which lie from 205.54 to 206.26); its sort is unchecked against measurements", "r²SCAN": -1.84, "RPBE": -1.93, "PBEsol": -1.81}, {"member": "bare NiAl(110)", "note": "2p3/2 of Cl in TaCl5, bonded to Ta, and to Al of the surface; counted from free TaCl5's Cl bonded to Ta (the mean of 5 such atoms, at 205.97 eV in r²SCAN, which lie from 205.54 to 206.26); its sort is unchecked against measurements", "r²SCAN": -2.21, "RPBE": -2.31, "PBEsol": -2.2}, {"member": "bare RuAl(110)", "note": "2p3/2 of Cl in TaCl5, bonded to Ta, and to Ru of the surface; counted from free TaCl5's Cl bonded to Ta (the mean of 5 such atoms, at 205.97 eV in r²SCAN, which lie from 205.54 to 206.26); its sort is unchecked against measurements", "r²SCAN": -2.47, "RPBE": -2.46, "PBEsol": -2.31}], "agreement": {"margin": 0.1, "all methods": {"on_each_member's_sign": {"agree": 5, "disagree": 0}, "on_each_pair's_order": {"agree": 9, "disagree": 0, "too_close_to_tell": 1}}, "RPBE against r²SCAN": {"on_each_member's_sign": {"agree": 5, "disagree": 0}, "on_each_pair's_order": {"agree": 9, "disagree": 0, "too_close_to_tell": 1}, "mean_difference": -0.052, "mean_absolute_difference_as_percent_of_the_mean_size": 2.9, "mean_absolute_difference_in_changes_between_members_as_percent_of_their_mean_size": 9.0}, "PBEsol against r²SCAN": {"on_each_member's_sign": {"agree": 5, "disagree": 0}, "on_each_pair's_order": {"agree": 9, "disagree": 0, "too_close_to_tell": 1}, "mean_difference": 0.068, "mean_absolute_difference_as_percent_of_the_mean_size": 3.4, "mean_absolute_difference_in_changes_between_members_as_percent_of_their_mean_size": 12.7}}}, {"quantity": "shift from the substrate's own line, of a surface atom that the species has changed, in eV", "methods_and_checks": ["Plane-wave PAW DFT in VASP 6.6.1, as the difference of total energies with and without a core hole, corrected on a surface for the hole's periodic images. Each functional takes the same structure, which r²SCAN+rVV10 in our DFT code relaxed, mostly from a learned potential's proposal. Each element's binding energies are tied to one measured line, so the functionals' agreement on their size shows little, and it's their changes between members that test them. The runs have a frozen core, and on our test molecules r²SCAN's 2p shifts of Al, Si, P and S were on average 6 to 7% larger than all-electron PySCF's, by up to 0.6 eV, and some metals' were off by as large a share or more. A small shift whose initial- and final-state parts nearly cancel can be off by a larger one. A member with unlike atoms of an element gives the sort that its note names. Unless the quantity names an element, that atom can be of another element from one member to the next, as the one that binds comes first. Outside metals each face has its own zero, its vacuum level, so a change of binding energy between faces includes that of their potentials, and spectra wouldn't show it as it stands. Members can differ in their site and coverage, and their own records have the known errors."], "members": [{"member": "bare C54-TiSi₂(001)", "note": "2p3/2 of surface Ti bonded to 8 Si, and to Cl and Ta of the species; its sort is unchecked against measurements", "r²SCAN": 0.62, "RPBE": 0.56, "PBEsol": 0.56}, {"member": "bare CoSi₂(111), ending in a Si–Co–Si trilayer", "note": "2p3/2 of surface Si bonded to 3 Co and 3 Si, and to Cl and Ta of the species; its sort is unchecked against measurements", "r²SCAN": 0.23, "RPBE": 0.19, "PBEsol": 0.19}, {"member": "bare NiSi(010), in the setting Pnma, whose b is the shortest axis", "note": "2p3/2 of surface Ni bonded to 4 Si, and to Cl and Ta of the species; its sort is unchecked against measurements", "r²SCAN": -0.57, "RPBE": -0.56, "PBEsol": -0.55}, {"member": "bare NiAl(110)", "note": "2p3/2 of surface Ni bonded to 6 Al and 4 Ni, and to Ta of the species; its sort is unchecked against measurements", "r²SCAN": 0.55, "RPBE": 0.48, "PBEsol": 0.46}, {"member": "bare RuAl(110)", "note": "3d5/2 of surface Ru bonded to 6 Al and 4 Ru, and to Cl of the species; its sort is unchecked against measurements", "r²SCAN": 0.27, "RPBE": 0.25, "PBEsol": 0.26}], "agreement": {"margin": 0.1, "all methods": {"on_each_member's_sign": {"agree": 5, "disagree": 0}, "on_each_pair's_order": {"agree": 8, "disagree": 0, "too_close_to_tell": 2}}, "RPBE against r²SCAN": {"on_each_member's_sign": {"agree": 5, "disagree": 0}, "on_each_pair's_order": {"agree": 8, "disagree": 0, "too_close_to_tell": 2}, "mean_difference": -0.036, "mean_absolute_difference_as_percent_of_the_mean_size": 8.9, "mean_absolute_difference_in_changes_between_members_as_percent_of_their_mean_size": 7.4}, "PBEsol against r²SCAN": {"on_each_member's_sign": {"agree": 5, "disagree": 0}, "on_each_pair's_order": {"agree": 8, "disagree": 0, "too_close_to_tell": 2}, "mean_difference": -0.036, "mean_absolute_difference_as_percent_of_the_mean_size": 9.8, "mean_absolute_difference_in_changes_between_members_as_percent_of_their_mean_size": 10.0}}}]}